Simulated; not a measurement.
{"formula": "Fe3W4N8", "space_group": "C2/m", "property": "Bader charges", "method": {"name": "r²SCAN, with Bader's analysis of the density", "program": "our DFT code", "known_error": "In our tests on over 100 crystals, our DFT code's and VASP's mean charges of an element differed by 0.01 e in the median, and by about 0.3 e at most, in perchlorates, where our DFT code's match a calculation with all the electrons."}, "notes": ["Sites are numbered by element in the order of the structure's list, and are given only where an element's atoms differ by 0.05 e or more.", "A Bader charge is not an oxidation state: in a salt it's usually smaller, and in an alloy it also counts how the atoms share the space.", "Our own script averages the atoms' charges, and gives any maximum of the density on a bond between two like atoms of a non-metal or metalloid to those atoms.", "Electrons between the atoms, as in an electride, count as an atom's unless the density has a maximum there.", "The values leave out spin–orbit coupling.", "The remaining notes are on the crystal's structure and ground state.", "r²SCAN can give a metal moments that are too large, or that the real one lacks, and can choose the wrong order."], "values": {"mean_charges_e": {"Fe": 1.37, "W": 1.9, "N": -1.46}, "charges_of_unlike_sites_e": {"Fe1": 1.53, "Fe2": 1.3, "N1": -1.34, "N2": -1.54, "N3": -1.55, "N4": -1.42}, "mean_basin_volumes_Å3": {"Fe": 8.6, "W": 10.5, "N": 10.7}}, "structure": {"cell": {"a": 21.871, "b": 2.884, "c": 4.971, "beta": 101.86}, "sites": [["Fe", "2a", 0, 0, 0], ["Fe", "4i", 0.2516, 0, 0.2529], ["W", "4i", 0.1245, 0, 0.134], ["W", "4i", 0.381, 0, 0.3683], ["N", "4i", 0.0641, 0, 0.7562], ["N", "4i", 0.1833, 0, 0.8518], ["N", "4i", 0.316, 0, 0.6417], ["N", "4i", 0.4362, 0, 0.7632]], "relaxed_in": "r²SCAN", "starting_structure": "a calculated one from the Materials Project"}, "ground_state": {"method": "r²SCAN", "program": "our DFT code", "energy_above_hull_meV_per_atom": 34, "magnetic_order": "ferrimagnetic"}, "run_times": {"this_property": ["Our DFT code, r²SCAN single point with Bader charges (15 atoms, 640 k-points, spin-polarised): 1.9 min on 16 vCPUs (Intel Xeon)."]}}